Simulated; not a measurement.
{"formula": "CsP3O8", "space_group": "P-3", "property": "effective masses", "method": {"name": "r²SCAN without spin–orbit coupling or phonons, as the bare bands' conductivity masses, averaged over each edge's carriers at 300 K", "program": "The DFT code and BoltzTraP2 26.3.1", "known_error": "We have no test on bands as narrow as its holes', whose masses depend strongly on the functional, and whose real carriers often hop as small polarons, while in our tests the electrons' masses of 12 semiconductors were 8% off HSE06's."}, "notes": ["A carrier's mass is the harmonic mean over directions.", "The distance to the next band is the least at one k-point, among the states within 0.1 eV of the edge.", "The remaining notes are on the crystal's structure and ground state.", "The gap in r²SCAN is typically 20 to 30% too narrow, by our tests."], "values": {"electron_mass_mₑ": 0.59, "electron_masses_by_direction_mₑ": {"in the ab plane": 0.6, "along c": 0.58}, "electron_density_of_states_mass_mₑ": 0.58, "effective_density_of_conduction_states_at_300_K_per_cm3": 1.1e+19, "conduction_bottom_at": "Γ", "distance_to_the_next_conduction_band_eV": 1.79, "hole_mass_mₑ": 3.9, "hole_masses_by_direction_mₑ": {"in the ab plane": 4.3, "along c": 3.3}, "hole_density_of_states_mass_mₑ": 5.9, "effective_density_of_valence_states_at_300_K_per_cm3": 3.6e+20, "valence_top_at": "A", "distance_to_the_next_valence_band_eV": 0.0}, "structure": {"cell": {"a": 4.552, "c": 9.261}, "sites": [["Cs", "1a", 0, 0, 0], ["P", "1b", 0, 0, 0.5], ["P", "2d", "1/3", "2/3", 0.3324], ["O", "2d", "1/3", "2/3", 0.1728], ["O", "6g", 0.0472, 0.3218, 0.3929]], "relaxed_in": "r²SCAN", "starting_structure": "a calculated one from the Open Quantum Materials Database"}, "ground_state": {"method": "r²SCAN", "program": "dft", "energy_above_hull_meV_per_atom": 10, "magnetic_order": "none"}, "notes_on_the_results": {"notes": ["Two bands meet at the valence top, to within 5 meV."]}, "run_times": {"this_property": ["r²SCAN single point with band energies, 2 runs (12 atoms, 75 k-points): 10 s (bands at 77 k-points) and 11 s (bands at 68 k-points) on 4 vCPUs (AMD EPYC).", "r²SCAN single point with band energies, 3 runs (12 atoms, 75 k-points): from 8 s (bands at 173 k-points) to 10 s (bands at 320 k-points) on 16 vCPUs (AMD EPYC), summing to 26 s.", "BoltzTraP2, band interpolation and Boltzmann transport (12 atoms, 4 bands, 282 irreducible k-points): 6 s on 4 vCPUs (Intel Xeon).", "Together these used 8.7 vCPU-minutes."]}}